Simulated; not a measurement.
{"defect": "a vacancy of N", "place": "3.5 Å inside the electrode from interface 1", "stack": "monoclinic HfO₂(001) between TiN(111) electrodes", "series": ["A vacancy of N, in a stack of monoclinic HfO₂(001) between TiN(111) electrodes, by its depth"], "model": "The clean cell has 356 atoms and an area of 159 Å², with sides of 15.3 and 10.4 Å. It repeats the electrode and the oxide with no vacuum, so it's a shorted capacitor with two interfaces, whose outer planes of metal are 18.3 Å apart. The electrode is 7 atomic planes of rock-salt TiN(111), ending in Ti. It's strained by +2.5% and 0.0% in the plane, to fit the oxide, which has r²SCAN's lattice. The oxide has its exact formula, with no further oxygen for the electrode. From interface 1 to 2, its planes of 12 cations have 12, 24, 24, 24, 24, 24 and 12 O atoms before, between and after them. The learned potential PET-MAD annealed its faces from 2200 K, with springs that kept the electrode whole and the layers from mixing. r²SCAN took the lowest of 3 such stacks, tried 28 local disturbances on it (none of the last round lowered it by over 0.06 eV), and relaxed its atoms and period. It is one model, and a real interface has many structures.", "method": "Plane-wave PAW DFT, with waves that fade out about a cutoff of 510 eV and end at 561, a shifted 2×2×1 k-mesh and 0.2 eV of Gaussian smearing, extrapolated to none. The meta-GGA r²SCAN relaxed all the atoms. The screened hybrid HSE06, the meta-GGA LAK and the GGA PBEsol are single points on its structures. Each functional's last run had a search for lower electronic states, and a free spin unless a note says otherwise. A hybrid gives the oxide the widest gap of these, and is the least suited to the metal. The learned potential PET-MAD relaxed 16 starts at this site. r²SCAN relaxed 1 of the resulting forms. Before r²SCAN's lowest form was chosen, another learned potential relaxed 64 distortions of the best so far, which gave no new form to try. The lattice is the clean stack's. Every formation energy includes r²SCAN's step to a 4×4×1 mesh, which is +0.01 eV. The oxide's band edges are its bulk's in the same functional, lined up by the potential at its inner atoms. The cell is neutral, so any charge on the defect comes from the electrodes, whose Fermi level sets it. Every value is for this cell's 6.3 × 10¹³ defects per cm², with no correction to a lone defect. Inside the oxide that density favours smaller charges, lowers a positive defect's levels and raises a negative one's. No value has vibrations or temperature.", "known_errors": "Against 10 measured barriers for electrons, in stacks with stoichiometric interfaces, HSE06 was 1.34 eV off on average (42% of their size), mostly too low. That failed our check, as it did no better between like cases than predicting no change. Against 8 measured barriers for electrons, in stacks with oxidised interfaces, HSE06 was 0.80 eV off on average (25% of their size), mostly too low. That failed our check, as it did no better between like cases than predicting no change. A defect's shift of the barrier had the measured sign in 9 of 9 cases in HSE06, as a median over sites, though 7 of those medians were under 0.1 eV. No formation energy or size of a shift was checked. Where this model's barriers differ from a real gate's, a defect inside the oxide can take another charge there, and its energy differs by about its charge times that. In r²SCAN, doubling the cell's area (at one k-point) lowered the formation energies of charged defects inside the oxide by 0.07 to 0.21 eV in HfO₂ (four cases, averaging 3.5% of their mean size) and by 0.4 to 0.5 eV in SiO₂ (three, 23%). It moved two in amorphous Al₂O₃ by −0.1 and +0.7 eV, the second of which had rebuilt the small cell's glass, and two at an interface by up to 0.06 eV. A harder search, from other random starts, agreed within 0.02 eV in 22 of 23 sampled cases, and lowered one O vacancy in a glass by 1.4 eV (23%). Both used only PET-MAD. Further starts from another learned potential lowered 5 of 50 cases by over 0.1 eV, by a median of 0.4 eV (19%) and up to 4.8, and the method says whether this case had those. No search annealed, so a lower form can still be missed, above all in a glass.", "notes": ["In PBEsol the oxide's inner atoms hold a little charge at the Fermi level, in the tails of the electrode's states or in states of their own.", "In HSE06 the spins of far atoms differ from the clean stack's, which adds noise to that energy.", "In LAK the program warned that some Bader basins are unstable, as they can be in a metal, so those atoms' charges are less sure."], "conventions": "A formation energy exchanges atoms with N₂ molecules. Edges and peaks count from the Fermi level, and the near atoms' places from the defect, with z rising through the oxide from interface 1 to 2. The barrier runs from the Fermi level to the oxide's conduction edge. The bands' shift fades towards a far electrode because the two are shorted. The barrier's shift follows that of the bands back to the nearer interface, and a positive one raises the electrode's effective work function.", "the_site_in_the_clean_stack_in_r²SCAN": [{"atom": "N72", "bonds_angstrom": ["Ti 2.11", "Ti 2.13", "Ti 2.13", "Ti 2.13", "Ti 2.14", "Ti 2.15"], "bader_charge": -1.82}], "formation_energy_eV": {"HSE06": 2.78, "LAK": 2.97, "r²SCAN": 3.16, "PBEsol": 2.99}, "electron_barrier_of_the_clean_interface_eV": {"HSE06": 0.73, "LAK": 0.58, "r²SCAN": 0.5, "PBEsol": 0.34}, "shift_of_that_barrier_eV": {"HSE06": 0.0, "LAK": 0.01, "r²SCAN": 0.01, "PBEsol": 0.01}, "agreement_of_the_functionals": {"formation_energy": "the same sign in all, with a spread of 0.38 eV, or 13% of its mean size", "shift_of_the_barrier": "within 0.02 eV of zero in all, with a spread of 0.01 eV"}, "relaxed_structure": {"r²SCAN": {"bonds_angstrom": {"Ti93": {"N110": 2.08, "N111": 2.12, "N71": 2.14, "N75": 2.15, "N115": 2.15}, "Ti52": {"N31": 2.04, "N69": 2.1, "N73": 2.15, "N30": 2.15, "N34": 2.18}, "Ti90": {"N108": 2.08, "N69": 2.11, "N111": 2.12, "N68": 2.14, "N112": 2.14}, "Ti55": {"N34": 2.09, "N33": 2.11, "N75": 2.12, "N37": 2.13, "N76": 2.13}, "Ti51": {"N33": 2.1, "N29": 2.11, "N71": 2.12, "N68": 2.12, "N30": 2.14}, "Ti94": {"N116": 2.06, "N115": 2.09, "N73": 2.11, "N112": 2.14, "N76": 2.16}}, "distances_across_the_vacancy_angstrom": {"Ti90–Ti51": {"now": 3.03, "clean": 2.98}, "Ti52–Ti51": {"now": 3.1, "clean": 2.99}, "Ti93–Ti90": {"now": 3.1, "clean": 2.99}, "Ti52–Ti55": {"now": 3.12, "clean": 3.0}, "Ti93–Ti94": {"now": 3.12, "clean": 3.0}, "Ti93–Ti51": {"now": 3.07, "clean": 3.01}}, "largest_move_of_a_host_atom_angstrom": {"within 5 Å": 0.08, "beyond": 0.04}, "near_atoms_angstrom": {"Ti93": [-0.01, -1.78, 1.22], "Ti52": [-0.02, 1.79, -1.25], "Ti90": [-1.6, 0.88, 1.22], "Ti55": [1.58, -0.88, -1.25], "Ti51": [-1.59, -0.89, -1.25], "Ti94": [1.6, 0.9, 1.26], "N33": [-0.01, -1.71, -2.36], "N112": [-0.02, 1.7, 2.41], "N111": [-1.54, -0.89, 2.38], "N115": [1.55, -0.87, 2.39], "N34": [1.55, 0.84, -2.42], "N73": [1.54, 2.58, -0.01], "N69": [-1.55, 2.57, -0.03], "N75": [1.55, -2.6, -0.01], "N71": [-1.55, -2.61, -0.02], "N30": [-1.55, 0.88, -2.47], "N76": [3.09, 0.01, -0.03], "N68": [-3.09, -0.02, -0.03], "N31": [-0.02, 3.45, -2.44], "N110": [-0.02, -3.47, 2.43], "N108": [-3.1, 1.73, 2.38], "N116": [3.08, 1.73, 2.42], "N29": [-3.09, -1.74, -2.46], "N37": [3.09, -1.73, -2.49]}}}, "electrons": {"HSE06": {"oxide_edges_nearest_the_defect_in_the_clean_stack_eV": {"valence": -4.95, "conduction": 0.73}, "bader_charges": {"Ti93": 1.57, "Ti52": 1.58, "Ti90": 1.56, "Ti55": 1.58, "Ti51": 1.57, "Ti94": 1.62}, "their_changes_from_the_clean_stack": {"Ti93": -0.28, "Ti52": -0.25, "Ti90": -0.28, "Ti55": -0.27, "Ti51": -0.27, "Ti94": -0.25}, "spin_on_the_near_atoms_muB": 0.06, "shift_of_the_oxide's_bands_eV_by_distance_from_that_interface": {"4 Å": 0.0, "6 Å": 0.0, "9 Å": 0.01, "12 Å": 0.01, "14 Å": 0.01}}, "LAK": {"oxide_edges_nearest_the_defect_in_the_clean_stack_eV": {"valence": -4.22, "conduction": 0.58}, "bader_charges": {"Ti93": 1.59, "Ti52": 1.61, "Ti90": 1.58, "Ti55": 1.6, "Ti51": 1.58, "Ti94": 1.64}, "their_changes_from_the_clean_stack": {"Ti93": -0.28, "Ti52": -0.24, "Ti90": -0.28, "Ti55": -0.27, "Ti51": -0.28, "Ti94": -0.25}, "spin_on_the_near_atoms_muB": 0.01, "shift_of_the_oxide's_bands_eV_by_distance_from_that_interface": {"4 Å": 0.0, "6 Å": 0.01, "9 Å": 0.01, "12 Å": 0.01, "14 Å": 0.01}}, "r²SCAN": {"oxide_edges_nearest_the_defect_in_the_clean_stack_eV": {"valence": -4.09, "conduction": 0.5}, "bader_charges": {"Ti93": 1.53, "Ti52": 1.54, "Ti90": 1.53, "Ti55": 1.55, "Ti51": 1.53, "Ti94": 1.58}, "their_changes_from_the_clean_stack": {"Ti93": -0.27, "Ti52": -0.24, "Ti90": -0.27, "Ti55": -0.26, "Ti51": -0.26, "Ti94": -0.24}, "spin_on_the_near_atoms_muB": 0.0, "shift_of_the_oxide's_bands_eV_by_distance_from_that_interface": {"4 Å": 0.0, "6 Å": 0.0, "9 Å": 0.01, "12 Å": 0.01, "14 Å": 0.01}}, "PBEsol": {"oxide_edges_nearest_the_defect_in_the_clean_stack_eV": {"valence": -3.63, "conduction": 0.34}, "bader_charges": {"Ti93": 1.45, "Ti52": 1.46, "Ti90": 1.45, "Ti55": 1.47, "Ti51": 1.45, "Ti94": 1.5}, "their_changes_from_the_clean_stack": {"Ti93": -0.25, "Ti52": -0.23, "Ti90": -0.25, "Ti55": -0.24, "Ti51": -0.24, "Ti94": -0.22}, "spin_on_the_near_atoms_muB": 0.0, "shift_of_the_oxide's_bands_eV_by_distance_from_that_interface": {"4 Å": 0.0, "6 Å": 0.01, "9 Å": 0.01, "12 Å": 0.01, "14 Å": 0.01}}}, "run_times": ["search of the defect's forms with the learned potential PET-MAD (355 atoms): 180 s on 16 vCPUs (AMD EPYC).", "relaxation with r²SCAN, 2 runs (355 to 356 atoms): 173 to 1,369 s each on 32 vCPUs (AMD EPYC).", "single point with r²SCAN, 2 runs (355 to 356 atoms): 2,082 to 2,931 s each on 32 vCPUs (AMD EPYC).", "relaxations with a learned potential, and not DFT (355 atoms): 10 s on one shared H100.", "single point with r²SCAN (356 atoms): 140 s on one H200.", "single point with r²SCAN (355 atoms): 131 s on one H100.", "single point with HSE06, 2 runs (355 to 356 atoms): 1,510 to 3,213 s each on one H200.", "single point with LAK, 2 runs (355 to 356 atoms): 3,056 to 3,915 s each on 32 vCPUs (AMD EPYC).", "single point with PBEsol, 2 runs (355 to 356 atoms): 675 to 676 s each on 32 vCPUs (AMD EPYC)."]}